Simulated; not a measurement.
{"film": "amorphous InGaZnO₄", "defect": "one added Cl", "series": "Added Cl atoms in amorphous InGaZnO₄, from site to site", "method": "Plane-wave PAW DFT in our DFT code, at the one k-point (¼, ¼, ¼) and at the film's own fixed lattice. r²SCAN found the structures, with the middle of a smooth cutoff at 330 eV in the searches and then at 540 eV. HSE06, DD-PBE0 and HISS are single points at those structures, at 510 eV. DD-PBE0 has 1/ε∞ = 0.276 of exact exchange, by the film's calculated ε∞, and HISS is a double range-separated hybrid. An even number of electrons was relaxed without spin, and then tested for a lower magnetic state in r²SCAN, but not in the hybrids. \"HSE06, relaxed\" is no single point, but has each structure converged again in HSE06. At each charge DFT relaxed starting structures about the site. Where a first round of those gave a form of the wanted sort, with an even number of electrons, a learned potential proposed more. The lowest form of that sort was taken, which needn't be the lowest in the cell. Where hops were searched, it then settled, step by step, into any lower minimum that it reaches with its charge kept, either over less than 0.2 eV or, if that minimum is no hop away, by a way no higher than its lowest hop. The film wasn't annealed about it. Only the ion Cl⁻ was searched, between the film's atoms or in the place of an O that it pushes out. The first starts lay within about 3.5 Å of the chosen O, and were followed wherever they relaxed to. A formation energy has the Fermi level at the same method's conduction edge, counts Cl from ½Cl₂ at rest, and has Kumagai and Oba's correction for a charge's images. The edges are from a 2×2×2 mesh through Γ. Electrons that spread over more than a quarter of the atoms are the band's, and give no value. Atoms' charges and spins, lengths and harmonic wavenumbers are r²SCAN's, the last with all but the defect's own atoms held. A free energy adds the ideal gases, those atoms' modes and an O₂'s spin states, less the chosen O's three modes for each O of the film that those atoms include or replace, and no other change in the film's vibrations or edges. To see whether the glass itself had relaxed, each of r²SCAN's forms was undone and relaxed, which can miss a gain. A form one hop away wasn't, and may include one. It's the end of a hop that was recorded, and others may end lower. In, Ga and Zn count as bonded to O, F or N within 2.65, 2.35 and 2.5 Å, and to Cl within 0.35 more. Two anions are bonded within 2.1 Å, or 2.3 with Cl. A metal's count of O leaves out an added O₂. Its bond to O is broken or made if it passes that length by 0.15 Å on both sides. Coordinates are in Å from the middle of the defect's anions, or from the O that has most of a lone hole, as are a form's distances to the chosen site and to other forms. The film's change leaves out any atom that is added or taken out, with its bonds.", "film's_making": "The film is modelled by 8 cubic, periodic and stoichiometric cells of 168 atoms, with no surface and no hydrogen of their own. A learned potential cooled each from a melt, at 10 K/ps from 1,900 to 700 K, at no pressure. r²SCAN relaxed the cells to zero pressure, though a cube keeps a shear stress of about 1 GPa, and aged them: it put a vacancy (neutral, and +2) or a proton at each O, or a hydride beside each metal atom, relaxed, undid that and relaxed again, and kept any form that was over 0.04 eV lower with no O–O or metal–metal bond. A wider search can still find lower ones. A sputtered or ALD film isn't made so, and its structure may differ.", "known_errors": "At 30 sites of ten such defects in three compositions, r²SCAN's search was repeated with up to twice the starts and other random shakes. Of their 55 forms, 51 kept their energy within 0.05 eV. The other four differed by 0.3 to 0.5 eV (20 to 35% of r²SCAN's mean gap), two each way, so a search can miss a lower form. In cells four times as large, relaxed again in r²SCAN at the lower cutoff and with no new search, 55 formation energies moved by 0.13 eV, and 39 levels by 0.12 (root mean squares; both about 9% of that gap). Those of charged added O, of two holes and of two trapped electrons moved by up to 0.5. At the same structures, 16 r²SCAN levels differed in VASP by 0.04 eV, and 47 formation energies by 0.08 (root mean squares; 3 and 6% of that gap).", "lab_check": "No energy or level of this defect in an amorphous film was compared with a measurement, so those and their trends with composition are unchecked. In crystals, the enthalpies of making ZnCl₂, GaCl₃ and InCl₃ from their metals' oxides and Cl₂, with O₂ given off, were compared with measured ones, at 298 K and with r²SCAN's harmonic modes. HSE06's were 0.06 eV off for each Cl (a root mean square; 25% of these small enthalpies), within our bar of 0.2 eV, r²SCAN's 28%, DD-PBE0's 24% and HISS's 9%. HSE06's changes between metals were off by 12% of the measured changes, within our bar of 50%. None has dispersion, which would lower these open crystals, so errors may cancel there. HSE06's gap of amorphous InGaZnO₄ is 21% under measured ones, and DD-PBE0's and HISS's are 8 to 9% over.", "cell": {"atoms": "In24 Ga24 Zn24 O96", "side_Å": 12.84, "film's_density_g/cm³": 5.84}, "site": "cell 5, site 102, an O that was chosen at random, apart from its cell's others", "cell's_gap_eV": {"r²SCAN": 1.36, "HSE06": 2.48, "DD-PBE0": 3.43, "HISS": 3.39, "HSE06, relaxed": 2.52}, "calculated_static_permittivity_in_the_correction": 13.1, "charges": [{"charge": "−1", "starting_structures": "45", "it_is": "a chloride ion", "its_anions": [{"atom": "Cl", "its_metals_(and_how_many_O_each_has)": "Zn at 2.42 Å (5 O), In at 2.95 Å (4 O), In at 2.96 Å (5 O)", "Bader_charge_e": -0.71}], "from_the_chosen_site_Å": 4.45, "film's_change": {"furthest_move": "O by 0.72 Å", "move_over_0.5_Å": "2 O", "bonds_made": "1 In–O and 1 Zn–O"}, "atoms_within_3.5_Å_xyz": "Cl 0.00 0.00 0.00; Zn 0.22 1.54 -1.85; Ga 1.89 -0.05 2.00; O 0.53 -1.32 2.43; O -2.41 -1.42 -0.43; O -1.21 2.61 -0.62; In 1.25 -1.72 -2.05; In -1.46 -0.58 2.50; O 1.60 0.27 -2.47; O 1.28 1.71 2.13; O 3.01 -0.34 0.59; O -2.47 1.02 1.69; O -1.37 0.78 -2.79; Ga -2.54 -0.41 -1.97; Ga -2.74 1.82 0.07; In 0.44 3.20 0.84; O 1.83 -2.82 -0.39; O -0.66 -2.40 -2.38; Zn 0.95 -3.08 1.33", "its_own_atoms'_wavenumbers_cm⁻¹": [247, 189, 163], "formation_energy_eV": {"r²SCAN": -0.34, "HSE06": -0.18, "DD-PBE0": -0.63, "HISS": -0.69, "HSE06, relaxed": -0.22}, "of_which_the_images'_correction_in_r²SCAN_eV": 0.08, "to_add_for_a_free_energy_eV": {"against": "1 bar of Cl₂", "100 °C": 0.34}}], "note_on_the_runs": "A run of rough relaxations has up to four, with the time of all and the steps of the longest.", "run_times": ["rough r²SCAN relaxations of a search, in our DFT code, 14 runs (168 to 169 atoms): 52 to 1,487 s each on 4 vCPUs (AMD EPYC, Intel Xeon).", "relaxations with a learned potential, and not DFT (169 atoms): 9 s on one shared H100.", "r²SCAN relaxation and single point, in our DFT code (169 atoms): 152 s on 8 vCPUs (AMD EPYC).", "single points in HSE06, DD-PBE0, HISS, with the search for lower states, in our DFT code (169 atoms): 42 s on one H100.", "HSE06 relaxation and single point, in our DFT code (169 atoms): 25 s on one H100.", "r²SCAN force constants by finite differences, in our DFT code, 2 runs (168 to 169 atoms): 234 to 966 s each on 8 vCPUs (AMD EPYC, Intel Xeon).", "the molecule Cl₂ in each method, with its modes, in our DFT code (2 atoms): 143 s on 8 vCPUs (AMD EPYC).", "r²SCAN relaxation and single point, in our DFT code (168 atoms): 12 s on one H200.", "single points in HSE06, DD-PBE0, HISS, with the search for lower states, in our DFT code (168 atoms): 46 s on one H200.", "HSE06 relaxation and single point, in our DFT code (168 atoms): 19 s on one H200.", "single points in r²SCAN, HSE06, DD-PBE0, HISS, with the search for lower states, in our DFT code (168 atoms): 130 s on one H100.", "single points in HSE06, with the search for lower states, in our DFT code (168 atoms): 35 s on one H200."]}